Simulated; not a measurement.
{"formula": "Lu2Cu2O5", "space_group": "Pna2_1", "property": "piezoelectric response", "method": {"name": "r²SCAN, from the Berry phases and stresses of strained cells, the Born charges and the vibrations at Γ, at 0 K, with those charges from Berry phases, and with the electronic permittivity in HSE06, in its magnetic order", "program": "dft", "known_error": "In our tests of r²SCAN on three crystals like wurtzite, d₃₃ was 2 to 20% from the measured one, and a soft crystal's coefficients, or those whose electrons' and atoms' parts largely cancel, can be much further off; none of those tests was on a magnet."}, "notes": ["Perturbation theory here doesn't take r²SCAN with spin, so the electronic permittivity, on which k² and g rest in part, is HSE06's. In our tests HSE06's electronic permittivity was 5% below the measured one in MnO, and 7 to 25% below PBEsol+U's in four oxides.", "The coefficients are the independent ones of one domain, in Voigt's notation, with x along a and y in the plane of a and b. e is for a held strain, and d for a free crystal.", "The remaining notes are on the crystal's structure and ground state.", "r²SCAN can choose the wrong magnetic order, or give one to a crystal that really has none."], "caution": "The crystal's structure or ground state is in some doubt; see the notes after the results.", "structure": {"cell": {"a": 10.689, "b": 3.404, "c": 12.34}, "sites": [["Lu", "4a", 0.0423, 0.2174, 0], ["Lu", "4a", 0.208, 0.2168, 0.3288], ["Cu", "4a", 0.0112, 0.3436, 0.7173], ["Cu", "4a", 0.2382, 0.1516, 0.612], ["O", "4a", 0.0712, 0.2806, 0.5665], ["O", "4a", 0.076, 0.724, 0.3572], ["O", "4a", 0.1248, 0.3255, 0.1645], ["O", "4a", 0.1782, 0.2139, 0.7633], ["O", "4a", 0.1743, 0.7193, 0.9723]], "relaxed_in": "r²SCAN", "starting_structure": "a measured one from the Crystallography Open Database"}, "values": {"largest_longitudinal_e_C_per_m2": 0.08, "largest_longitudinal_d_pC_per_N": 0.2, "largest_shear_d_pC_per_N": 0.5, "size_of_hydrostatic_d_pC_per_N": 0.7, "largest_longitudinal_g_mV_m_per_N": 2.1, "largest_thickness_coupling_k2_percent": 0.0, "largest_shear_thickness_coupling_k2_percent": 0.0, "largest_clamped_film_e31f_C_per_m2": 0.11, "largest_harvesting_figure_GPa": 0.1, "e_C_per_m2": {"e15": 0.0, "e24": 0.0, "e31": 0.15, "e32": 0.07, "e33": 0.08}, "d_pC_per_N": {"d15": 0.0, "d24": -0.1, "d31": 0.6, "d32": 0.1, "d33": 0.0}, "elastic_constants_GPa": {"C11": 240, "C12": 79.3, "C13": 117, "C22": 212, "C23": 89.7, "C33": 247, "C44": 54.5, "C55": 78.2, "C66": 36.2}}, "ground_state": {"method": "r²SCAN", "program": "dft", "energy_above_hull_meV_per_atom": 33, "magnetic_order": "antiferromagnetic"}, "notes_on_the_results": {"notes": ["The longitudinal e is largest in size along (x, y, z) = (0.54, 0.00, 0.84), at +0.08 C/m². Of that, −0.01 comes from the electrons with the atoms held, and +0.09 from the atoms' shifts, to which the vibration at 60 cm⁻¹ (77% Lu, 12% O and 11% Cu, by kinetic energy) gives +0.12.", "A plate's most nearly longitudinal thickness vibration has a coupling k² of under 0.1%, however the plate is cut. A shear thickness vibration's k² is under 0.1% in any cut.", "In a film that its substrate holds in the plane, the transverse coefficient e₃₁,f, which is the charge on its faces for a stretch in the plane, is up to 0.11 C/m² in size, with the film's normal along c. With that normal, e₃₁,f is +0.11 C/m² for a stretch along (x, y, z) = (1.00, 0.00, 0.00), against +0.04 for one across that. Of the +0.11, 0.00 comes from the electrons with the atoms held, and +0.11 from the atoms' shifts, to which the vibration at 60 cm⁻¹ (77% Lu, 12% O and 11% Cu, by kinetic energy) gives +0.25. The harvesting figure e₃₁,f²/ε is up to 0.1 GPa, with the normal along c, where the film's relative permittivity is 12.8.", "In size, the largest longitudinal d is 0.2 pC/N, along (x, y, z) = (0.82, 0.00, 0.57). The largest voltage coefficient g of a plate with electrodes on its faces, which is d over the free crystal's permittivity, both along its normal, is 2.1 mV m/N, along (x, y, z) = (0.84, 0.00, 0.55). The largest shear coefficient of any cut is 0.5 pC/N in size, with the field along c, and the shear in the plane normal to the field. The hydrostatic coefficient, which is the polarisation that an equal pressure on all sides gives, is 0.7 pC/N in size. For a field along the polar axis, in whichever sense gives the larger result, the least of the three principal strain coefficients is 0.0 pC/N. That is no further from zero than its error of 0.8 pC/N, so its sign isn't settled.", "For comparison, the crystal was relaxed again and calculated wholly in PBEsol, with a U of 7 eV on Cu. Its volume there is 0.7% smaller. That gives a largest longitudinal e of 0.08 C/m² and d of 0.2 pC/N. That relaxation, and any run in PBEsol with phonons or Berry phases, count in this record's times, but not in its values.", "The remaining notes are on the crystal's structure and ground state.", "Without a U, the gap in r²SCAN of a compound with moments on an open d shell can be several times too narrow."]}, "run_times": {"this_property": ["r²SCAN finite-difference Γ-point phonons with their ground state (36 atoms, 81 k-points, spin-polarised): 5.1 h on 16 vCPUs (AMD EPYC).", "r²SCAN single point with Berry-phase polarisation, 62 runs (36 atoms, spin-polarised): from 9.7 min (90 k-points) to 31 min (132 k-points) on 16 vCPUs (AMD EPYC), summing to 20 h.", "HSE06 single point (36 atoms, 20 k-points, spin-polarised): 4.5 min on 16 vCPUs (AMD EPYC).", "HSE06 DFPT permittivity and Born charges with their ground state (36 atoms, 20 k-points, spin-polarised): 90 min on 32 vCPUs (AMD EPYC).", "PBEsol+U single point, 2 runs (36 atoms, 24 k-points, spin-polarised): 64 to 89 s each on 4 vCPUs (AMD EPYC).", "PBEsol+U single point (36 atoms, 108 k-points, spin-polarised): 86 s on 16 vCPUs (AMD EPYC).", "PBEsol+U search for the lowest filling of the orbitals (36 atoms, 6 k-points, spin-polarised, light settings): 74 s on 4 vCPUs (AMD EPYC).", "PBEsol+U relaxation (36 atoms, 24 k-points, spin-polarised, 6 steps): 56 s on 16 vCPUs (AMD EPYC).", "PBEsol+U single point with band energies, 3 runs (36 atoms, 108 k-points, spin-polarised): from 99 s (bands at 31 k-points) to 3.3 min (bands at 58 k-points) on 16 vCPUs (AMD EPYC), summing to 6.8 min.", "PBEsol+U DFPT Γ-point phonons, permittivity and Born charges with their ground state (36 atoms, 40 k-points, 160-point k-mesh for the field's response in a reduced basis, spin-polarised): 2.8 h on 32 vCPUs (AMD EPYC).", "PBEsol+U single point with Berry-phase polarisation, 7 runs (36 atoms, 90 k-points, spin-polarised): 9.3 to 16 min each on 16 vCPUs (AMD EPYC), summing to 90 min.", "Together these used 561 vCPU-hours."]}}